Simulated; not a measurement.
{"series": "Ni through openings in monolayer 1T-HfS₂", "what_changes": "the opening", "about": "These values are gathered from the members' own records, and the series may have further members that aren't given here. A pair of members is compared in the methods that have both. The methods disagree on it if two put it in opposite orders, each by more than any stated margin, and it's otherwise too close to tell if one is within that margin. Signs are counted likewise. A percentage is null where the mean size is within the margin. Agreement between methods doesn't show that they're right.", "quantities": [{"quantity": "the barrier for one neutral atom to pass through, from where it lands on the upper face (0 where it falls into the opening; a low one can hide a deep trap, as it leaves out the energy to get away), in eV", "methods_and_checks": ["Plane-wave PAW DFT in our DFT code, on a neutral, free-standing sheet. r²SCAN+rVV10 (in TaS₂ and NbS₂, rev-vdW-DF2) relaxed the minima and paths, which the learned potential PET-MAD-S 1.6 proposed, and the other functionals are single points at its structures. The barriers are unchecked, as we found no measured one for a metal's passage through a known opening. Against related measurements, mostly on supported sheets or bulk crystals, r²SCAN+rVV10 missed two of our marks. Taking a top under the free atom's energy plus 0.3 eV as passable, it gave 4 of 5 reported outcomes (3 of them inferred with DFT's help), but not the only one that was blocked, Au at bilayer silica. For K on graphene it gave a binding 46% (0.46 eV) stronger, and a height just over 7% lower, than those on graphite, against marks of 25% and 7%. It met our marks on 6 bond lengths in graphene's holes (1.2% off on average; 4 are EXAFS fits of N-doped carbon powders) and on adatoms' sites and magnetism (5 of 6 right, but not Co's site). The search can miss a lower path or minimum. A second one, with other random starts and twice the effort, moved 5 of 58 random cases' barriers by over 0.1 eV: one down by 0.4 eV (53%), and four up by 8 to 14%. Another learned potential led DFT to a barrier over 0.1 eV lower in 2 of 27 (by 4 to 5%), and to such a deeper minimum in 1 of 28 (by 7% of its binding). Cells about twice as large moved 10 barriers by 0.05 eV on average (1.5% of their mean, but 45% of the smallest), and their binding energies by up to 7%, though the cases that depend most on the k-mesh weren't among them. In 4 cases VASP, on the same structures, differed by up to 0.02 eV in the barrier (at most 8%) and up to 0.13 eV in the binding energy (29% of that one)."], "members": [{"member": "no defect", "r²SCAN+rVV10": 2.61, "HSE06+rVV10": 2.63, "rev-vdW-DF2": 2.37, "RPBE": 2.5}, {"member": "one S vacancy in the upper face", "r²SCAN+rVV10": 1.63, "HSE06+rVV10": 1.68, "rev-vdW-DF2": 1.54, "RPBE": 1.83}, {"member": "two S vacancies, one in each face and as close as they can be", "r²SCAN+rVV10": 1.51, "HSE06+rVV10": 1.52, "rev-vdW-DF2": 1.25, "RPBE": 1.42}], "agreement": {"margin": 0.1, "all methods": {"on_each_member's_sign": {"agree": 3, "disagree": 0}, "on_each_pair's_order": {"agree": 3, "disagree": 0}}, "HSE06+rVV10 against r²SCAN+rVV10": {"on_each_member's_sign": {"agree": 3, "disagree": 0}, "on_each_pair's_order": {"agree": 3, "disagree": 0}, "mean_difference": 0.0267, "mean_absolute_difference_as_percent_of_the_mean_size": 1.4, "mean_absolute_difference_in_changes_between_members_as_percent_of_their_mean_size": 3.6}, "rev-vdW-DF2 against r²SCAN+rVV10": {"on_each_member's_sign": {"agree": 3, "disagree": 0}, "on_each_pair's_order": {"agree": 3, "disagree": 0}, "mean_difference": -0.197, "mean_absolute_difference_as_percent_of_the_mean_size": 10.3, "mean_absolute_difference_in_changes_between_members_as_percent_of_their_mean_size": 15.5}, "RPBE against r²SCAN+rVV10": {"on_each_member's_sign": {"agree": 3, "disagree": 0}, "on_each_pair's_order": {"agree": 3, "disagree": 0}, "mean_difference": 0.0, "mean_absolute_difference_as_percent_of_the_mean_size": 7.0, "mean_absolute_difference_in_changes_between_members_as_percent_of_their_mean_size": 28.2}}}, {"quantity": "the atom's binding energy in the deepest minimum that was found at the opening with the sheet's atoms in their places, from the free atom (positive where it binds), in eV", "methods_and_checks": ["Plane-wave PAW DFT in our DFT code, on a neutral, free-standing sheet. r²SCAN+rVV10 (in TaS₂ and NbS₂, rev-vdW-DF2) relaxed the minima and paths, which the learned potential PET-MAD-S 1.6 proposed, and the other functionals are single points at its structures. The barriers are unchecked, as we found no measured one for a metal's passage through a known opening. Against related measurements, mostly on supported sheets or bulk crystals, r²SCAN+rVV10 missed two of our marks. Taking a top under the free atom's energy plus 0.3 eV as passable, it gave 4 of 5 reported outcomes (3 of them inferred with DFT's help), but not the only one that was blocked, Au at bilayer silica. For K on graphene it gave a binding 46% (0.46 eV) stronger, and a height just over 7% lower, than those on graphite, against marks of 25% and 7%. It met our marks on 6 bond lengths in graphene's holes (1.2% off on average; 4 are EXAFS fits of N-doped carbon powders) and on adatoms' sites and magnetism (5 of 6 right, but not Co's site). The search can miss a lower path or minimum. A second one, with other random starts and twice the effort, moved 5 of 58 random cases' barriers by over 0.1 eV: one down by 0.4 eV (53%), and four up by 8 to 14%. Another learned potential led DFT to a barrier over 0.1 eV lower in 2 of 27 (by 4 to 5%), and to such a deeper minimum in 1 of 28 (by 7% of its binding). Cells about twice as large moved 10 barriers by 0.05 eV on average (1.5% of their mean, but 45% of the smallest), and their binding energies by up to 7%, though the cases that depend most on the k-mesh weren't among them. In 4 cases VASP, on the same structures, differed by up to 0.02 eV in the barrier (at most 8%) and up to 0.13 eV in the binding energy (29% of that one)."], "members": [{"member": "no defect", "r²SCAN+rVV10": 4.22, "HSE06+rVV10": 3.34, "rev-vdW-DF2": 4.44, "RPBE": 3.65}, {"member": "one S vacancy in the upper face", "r²SCAN+rVV10": 4.61, "HSE06+rVV10": 3.75, "rev-vdW-DF2": 4.72, "RPBE": 3.96}, {"member": "two S vacancies, one in each face and as close as they can be", "r²SCAN+rVV10": 5.32, "HSE06+rVV10": 4.37, "rev-vdW-DF2": 5.35, "RPBE": 4.54}], "agreement": {"margin": 0.1, "all methods": {"on_each_member's_sign": {"agree": 3, "disagree": 0}, "on_each_pair's_order": {"agree": 3, "disagree": 0}}, "HSE06+rVV10 against r²SCAN+rVV10": {"on_each_member's_sign": {"agree": 3, "disagree": 0}, "on_each_pair's_order": {"agree": 3, "disagree": 0}, "mean_difference": -0.897, "mean_absolute_difference_as_percent_of_the_mean_size": 19.0, "mean_absolute_difference_in_changes_between_members_as_percent_of_their_mean_size": 8.2}, "rev-vdW-DF2 against r²SCAN+rVV10": {"on_each_member's_sign": {"agree": 3, "disagree": 0}, "on_each_pair's_order": {"agree": 3, "disagree": 0}, "mean_difference": 0.12, "mean_absolute_difference_as_percent_of_the_mean_size": 2.5, "mean_absolute_difference_in_changes_between_members_as_percent_of_their_mean_size": 17.3}, "RPBE against r²SCAN+rVV10": {"on_each_member's_sign": {"agree": 3, "disagree": 0}, "on_each_pair's_order": {"agree": 3, "disagree": 0}, "mean_difference": -0.667, "mean_absolute_difference_as_percent_of_the_mean_size": 14.1, "mean_absolute_difference_in_changes_between_members_as_percent_of_their_mean_size": 19.1}}}]}